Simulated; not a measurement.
{"formula": "Mg2Rh3As", "space_group": "R-3m", "property": "optical response and colour of a metal", "method": {"name": "r²SCAN", "program": "dft", "known_error": "In our tests on 21 metals, its reflectance near 633 nm missed the measured one by 4 percentage points in the median, but by 19 to 28 in copper, TiN and AuAl₂, and in an earlier test by 38 in VN."}, "notes": ["The spectrum is that of independent particles, without local fields or spin–orbit coupling. The free electrons' damping isn't calculated, but taken as 0.1 eV. The transitions between bands are smeared by 0.1 eV, and their lifetimes, which would smooth peaks and dips, are left out.", "A reflectance is a flat surface's at normal incidence, and the colour is that of its mirror reflection in daylight. They and ε are means over polarisations. The film is free-standing and has that mean ε, and the sunlight is AM1.5G. The sphere is far smaller than the wavelength, and a value for a range is a mean over photon energy.", "The lowest plasmon is taken as the first energy at which ε₁ rises through zero with an ε₂ under 2, or under 5 if that zero is sharp. The strongest peak of energy loss can lie far higher. Over 8 eV ε₁ often grazes zero, so the plasmon can be many eV wide, and another zero could have counted. Its energy hasn't been tested against measurement."], "structure": {"cell": {"a": 5.408, "c": 11.21}, "sites": [["Mg", "6c", 0, 0, 0.3738], ["Rh", "9d", 0.5, 0, 0.5], ["As", "3a", 0, 0, 0]], "relaxed_in": "r²SCAN", "starting_structure": "a calculated one from the Alexandria database"}, "values": {"unscreened_plasma_energy_of_free_electrons_eV": 3.8, "least_unscreened_plasma_energy_over_polarisations_eV": 2.89, "polarisation_of_plasmon_and_onset": "along c", "lowest_plasmon_eV": 15.19, "interband_onset_eV": null, "reflectance_percent": {"450 nm": 57, "550 nm": 64, "633 nm": 62, "650 nm": 62}, "permittivity_at_633_nm": {"ε1": -5.5, "ε2": 26}, "interband_ε2": {"0.5 eV": 77, "0.75 eV": 50, "1 eV": 31, "1.25 eV": 26, "1.5 eV": 28, "2 eV": 25, "3 eV": 9.6, "5 eV": 4.8}, "plasmonic_quality_−ε1/ε2_at_633_nm": 0.21, "colour_CIELAB": {"L*": 84, "a*": -3, "b*": 5, "C*": 5}, "sunlight_absorbed_by_an_opaque_piece_percent": 38, "daylight_through_a_10_nm_film_percent": 20, "width_of_hyperbolic_range_eV": 0.0, "absorption_of_a_small_sphere_in_water_um2_per_um3": {"400 to 700 nm": 17, "700 to 1350 nm": 4.5}, "mean_interband_ε2_from_800_to_2500_nm": 39}, "ground_state": {"method": "r²SCAN", "program": "dft", "energy_above_hull_meV_per_atom": 70, "magnetic_order": "none"}, "notes_on_the_results": {"notes": ["The free electrons' plasma energy is 3.80 eV (2.9 across c and 5.2 along c). The plasmon is given for light polarised along c, where the crystal conducts best. That polarisation's ε₁ first rises through zero at 5.48 eV, but with an ε₂ of 4.4 that is too damped to count as a plasmon. With such a loss a zero counts only if its width is under a fifth of its energy, and this one's width is 1.91 eV. The lowest zero that is sharp, or has little loss, is the plasmon at 15.19 eV.", "Up to 8 eV, the mean ε₂ of the transitions between bands has a local peak of 6.4 at 6.1 eV. For light polarised along c, the ε₂ of the transitions between bands is already over 1 at 0.3 eV, the lowest energy that is looked at, so no onset is given. A clear window, in which it stays under 1 just above the plasmon, is looked for only where the plasmon lies under 5 eV.", "At 633 nm, by axis, ε is −0.10 + 25i across c and −16 + 27i along c. Depending on the polarisation, it reflects 57% across c and 71% along c, a contrast of 14 points.", "Between 0.5 and 5 eV, a small sphere of it in water absorbs with its most prominent peak at 4.88 eV, where its cross-section for each volume is 84 μm² per μm³ and ε is −1.8 + 4.7i for the polarisation that absorbs most. The sphere's plasmon needs ε₁ near −3.5 and a small ε₂.", "From 0.96 eV to 1.95 eV, ε₁ is negative for one polarisation and positive for another, and that is the widest of several such stretches. But to count as hyperbolic it has to be larger in size than ε₂ in both, and no such range is 0.05 eV wide. Within that stretch it comes nearest at 1.40 eV, where ε is 7.0 + 24i across c and −9.7 + 32i along c."]}, "run_times": {"this_property": ["r²SCAN single point with independent-particle optics (6 atoms, 676 k-points, 338-point k-mesh for the optics, 89 bands, k·p interpolation between the k-points): 52 s on 4 vCPUs (AMD EPYC)."]}}